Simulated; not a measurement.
{"formula": "Sr2MgH6", "space_group": "P-3m1", "property": "point defect", "of": {"defect": "Er on Sr's site"}, "method": {"name": "r²SCAN supercell at one k-point, searched from several starting structures in PBEsol, corrected for its size, and set against HSE06's band edges, with the 4f electrons of Er held in the core, as many as Er³⁺ has", "program": "VASP 6.6.1, with our DFT code for the band edges and the permittivity, and pydefect 0.10.1 for the correction", "known_error": "This sort of defect wasn't checked systematically, but donors' levels deeper than 0.1 eV were 0.4 eV from measured ones on average, and anion vacancies' 0.6 eV; any level at which the 4f shell of Er gains or loses an electron is missing, and so is any charge that needs one; formation energies were 0.5 eV off for Schottky and Frenkel pairs, nearly all in halides, and a like calculation of neutral oxygen vacancies was 0.8 eV off."}, "notes": ["Charges from +1 to −1 were calculated, in a supercell of 54 atoms whose images lie 9.5 Å apart. There, at one mean-value k-point, away from Γ, VASP relaxed twelve defect structures with PBEsol, and then, with r²SCAN, the best at each charge that the defect held. A relaxation stops, often at its first step in the second functional, once it is predicted to gain under 4 meV more in the first or 8 meV in the second, and that gain is counted. One that runs out of steps may have up to 50 meV left. The size correction (after Kumagai and Oba) uses a static permittivity of 11.9 to 17.2 by axis.", "The 4f electrons of Er are held in the core, so any band edge, level or trapping that they would bring is left out.", "The remaining notes are on the crystal's structure and ground state.", "The gap in r²SCAN is typically 20 to 30% too narrow, by our tests."], "caution": "Some of these results are doubtful; see the notes after them.", "structure": {"cell": {"a": 5.471, "c": 4.187}, "sites": [["Sr", "2d", "1/3", "2/3", 0.2636], ["Mg", "1a", 0, 0, 0], ["H", "6i", 0.1767, 0.8233, 0.7652]], "relaxed_in": "r²SCAN", "starting_structure": "a calculated one from the Materials Project"}, "values": {"host_band_gap_eV": 3.72, "stable_charges": [1, 0], "further_charges_may_be_stable": true, "transition_levels": [{"charges": "+1/0", "above_valence_band_eV": 3.06, "below_conduction_band_eV": 0.66, "kind": "electron localised at the defect"}], "formation_energy_with_fermi_level_at_valence_band_top_eV": {"+1": -1.48, "0": 1.59, "-1": 5.83}, "formation_energy_with_fermi_level_in_mid_gap_eV": 0.38, "growth_for_these_energies": {"chemical_potentials_from_elements_at_0_K_eV": {"Er": -1.51, "Sr": -1.05}, "in_equilibrium_with": ["elemental Mg", "solid SrH₂ from the Materials Project", "solid SrMgH₄ from the Materials Project", "solid ErH₃ from the Materials Project"]}, "unpaired_electrons_outside_4f_shells": {"+1": 0, "0": 1}, "capture_of_a_carrier": {"charge_before": 0, "captures": "hole", "zero_phonon_line_eV": 3.06, "relaxation_energy_eV": 0.8, "mean_phonon_energy_meV": 77, "huang_rhys_factor": null, "classical_barrier_to_nonradiative_capture_eV": 1.62, "emission_peak_if_radiative_eV": 2.27, "emission_width_at_300_K_eV": 0.61}}, "ground_state": {"method": "r²SCAN", "program": "our DFT code", "energy_above_hull_meV_per_atom": 5, "magnetic_order": "none"}, "notes_on_the_results": {"notes": ["Aligned by the mean electrostatic potential, HSE06's valence-band top lies 0.38 eV below r²SCAN's, and its conduction-band bottom 0.06 eV above r²SCAN's, whose gap is 3.28 eV with the supercell's settings. Unless it is said below, a deep level stays put while those edges move, so its depth changes by that edge's shift.", "At the level (+1/0) the electron is localised on a single Er (one with 10 H neighbours). Its energy is taken from the orbital that it fills, in the distorted cell with that orbital empty, since r²SCAN would spread it out, and moves with the conduction-band bottom from r²SCAN to HSE06. It isn't known whether the defect can turn negative, since no starting structure put a second electron into the first one's distortion.", "At a charge of +1, it has 10 H at 2.18 to 2.62 Å, where Sr had 12 H at 2.56 to 2.74 Å (of which 2 H are now 3.08 Å away). At a charge of 0 the defect has the localised electron. 71% of its orbital is on one Er. The Er's 10 bonds to H, of 2.18 to 2.62 Å, change by between −0.26 and +0.52 Å. The Er moves 0.29 Å relative to those neighbours.", "At a charge of −1 it or the atoms near it can rearrange, but the best such structure that was found misses being stable by 0.53 eV where it comes nearest: it has 8 H at 2.19 to 2.72 Å, where Sr had 12 H at 2.56 to 2.74 Å (of which 4 H are now 2.80 to 3.41 Å away), and lies 0.3 Å off the site, and 2 H atoms have moved 0.7 Å away from the defect's site.", "By these energies the crystal can't form from H₂ at 1000 K and 1 bar (−0.71 eV for H), so, of the growths that its competing phases allow, the one that needs the least of that gas is taken, whether or not it is the best. These energies put the crystal 5 meV per atom above its competing phases of other formulas, which is within the functional's error, so it is taken as level with them, which narrows the chemical potentials' range or fixes them.", "At a charge of 0 the defect can capture a hole from the valence-band top, which frees 3.06 eV. The atoms then move, by 4.8 amu^½ Å in mass-weighted distance, and give 0.80 eV to phonons, so the emission peaks at 2.27 eV. Of that relaxation, 0.37 eV is the correction for the cell's size, mostly for the ions' polarisation beyond it. The motion and its forces are only those within the cell. By the forces that set off that motion, the phonons' mean energy is 77 meV, and so the Huang–Rhys factor is 10. That makes the band 0.58 eV wide at half its height in the cold, and 0.61 eV at 300 K. The two states' parabolas cross 1.6 eV up, which is the classical barrier to capture without light. Any error in HSE06's gap passes into these energies. Stiff modes rule the phonons' mean energy, and far softer ones the atoms' motion, so that Huang–Rhys factor can't be trusted. This isn't the light of a transition within Er's own d or f shells, which wasn't calculated. In our tests in GaN, this method's emission peaks were 0.15 to 0.9 eV too low.", "With the Fermi level less than 1.48 eV above the valence-band top its energy is below zero, so it would form until it had pushed the Fermi level back.", "Only the nearest neighbours are listed, so longer bonds may be left out. HSE06 often makes so wide a gap too narrow, by a few tenths of an eV or, in the widest, by over 2 eV, so levels may lie further from one edge or both than is given, and one just inside the true gap may be missed. The edges' error also passes into the formation energies of charged states, and of those with a shallow or localised carrier."]}, "run_times": {"this_property": ["Our DFT code, r²SCAN single point (9 atoms, 150 k-points): 7 s on 4 vCPUs (Intel Xeon).", "Our DFT code, HSE06 single point with band energies (9 atoms, 60 k-points, bands at 2 k-points): 7 s on 16 vCPUs (Intel Xeon).", "Our DFT code, r²SCAN single point with band energies (9 atoms, 189 k-points, bands at 4 k-points): 6 s on 4 vCPUs (Intel Xeon).", "Our DFT code, r²SCAN DFPT Γ-point phonons, permittivity and Born charges with their ground state (9 atoms, 150 k-points, further k-points of its own for the field's response): 10 s on 16 vCPUs (AMD EPYC).", "pydefect, finite-size charge corrections, 16 runs: 2 to 4 s each on 4 vCPUs (AMD EPYC), summing to 41 s.", "Its runs, timed or not, include those on the perfect crystal, and any on an element, but not those behind its hull of competing phases."]}}